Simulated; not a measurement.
{"formula": "MgCo2Sn4", "space_group": "R-3m", "property": "relaxed structure and formation energy", "method": {"name": "r²SCAN", "program": "dft", "known_error": "On alloys and other crystals with few anions or none in our tests, it missed measured formation enthalpies by 0.05 eV per atom and volumes by 1.5% on average. Its competing phases and elements may have used any of our builds. Put on one zero, their energies agreed within 0.13 meV per atom in nine of ten, but about one magnetic run in fifty ended in another state."}, "notes": ["A learned potential took the relaxation's first steps, and DFT finished it. No distortion of lower symmetry was looked for, except any that an order of spins or orbitals brings, so the crystal may be unstable against one.", "The values with spin–orbit coupling rest on a further run, with no atom moved. All the others leave it out.", "The hull is built from a list of measured and predicted phases of these elements, in the same method. Most of those were relaxed by a learned potential and then loosely by DFT, which in a few left the potential's cell as it was.", "In our tests the cohesive energies of 22 transition metals missed by 0.4 eV per atom on average, and a compound carries its elements' errors in proportion.", "The states at the Fermi level are averaged over about 0.1 eV.", "A label such as Sn1 counts that element's sites, in the structure's order.", "The formation energy is relative to hcp Mg, ferromagnetic fcc Co (lower in r²SCAN than its usual form) and grey Sn.", "Our list of phases has no other structure of this formula, so none was compared.", "r²SCAN puts the magnetic metals Cr, Fe and Co too low in energy beside many of their compounds, so one that has been made can seem unstable, most of all where that element is among its competing phases. In our tests, the formation energies of CoSb, Co₂P, Zr₂Co, HfCo₂, FeGe, FeSi and Cr₃Si lay about 0.1 to 0.2 eV per atom above measured ones, but those of Pt's alloys with Cr or Fe (CrPt₃, FePt, FePt₃ and Fe₃Pt) lay about as far below. r²SCAN puts grey tin, the reference for Sn, about 0.1 eV per atom too far below white tin, the metal (against the real difference in Mehl et al., arXiv:2010.07168). So a metal's formation energy can be about 0.1 eV too high for each Sn atom, as our fit to measured intermetallics also finds, with a wide scatter. That changes its energy above the hull only where elemental Sn is a competing phase."], "values": {"formation_energy_eV_per_atom": 0.017, "energy_above_hull_meV_per_atom": 72, "cohesive_energy_eV_per_atom": 3.44, "band_gap_eV": 0.0, "states_at_fermi_level_per_eV_per_atom": 0.49, "unenhanced_sommerfeld_coefficient_mJ_per_K2_per_mol_of_atoms": 1.16, "density_g_per_cm3": 7.25, "volume_Å3_per_atom": 20.19, "magnetic_order": "none", "formation_energy_with_spin_orbit_eV_per_atom": 0.017, "band_gap_with_spin_orbit_eV": 0.0, "states_at_fermi_level_with_spin_orbit_per_eV_per_atom": 0.49, "dimensions_of_bonding": 3, "is_polar": false, "nearest_neighbours_Å": {"Co–Sn": 2.62, "Mg–Co": 2.72}, "neighbours": {"Mg": "2 Co at 2.72 Å (180° apart) and 6 Sn at 3.03 Å", "Co": "7 Sn (3 at 2.62, 3 at 2.63 and 1 at 2.70 Å) and 1 Mg at 2.72 Å", "Sn1": "4 Co (3 at 2.62 and 1 at 2.70 Å) and 6 Sn (3 at 3.04 and 3 at 3.07 Å)", "Sn2": "3 Co at 2.63 Å, 3 Mg at 3.03 Å and 3 Sn at 3.07 Å"}, "lowest_mixture_of_other_formulas": [{"formula": "Sn", "share_of_atoms": 0.5}, {"formula": "Co", "share_of_atoms": 0.286}, {"formula": "Mg2Sn", "space_group": "Fm-3m", "share_of_atoms": 0.214, "formation_energy_eV_per_atom": -0.26, "structure_is_from": "the Materials Project"}], "energy_above_that_mixture_meV_per_atom": 72}, "structure": {"cell": {"a": 4.248, "c": 27.127}, "sites": [["Mg", "3a", 0, 0, 0], ["Co", "6c", 0, 0, 0.1002], ["Sn", "6c", 0, 0, 0.1996], ["Sn", "6c", 0, 0, 0.3988]], "relaxed_in": "r²SCAN", "before_relaxation": {"source": "a calculated one from the Alexandria database", "space_group": "R-3m", "cell": {"a": 4.288, "c": 27.237}, "sites": [["Mg", "3a", 0, 0, 0], ["Co", "6c", 0, 0, 0.0998], ["Sn", "6c", 0, 0, 0.2], ["Sn", "6c", 0, 0, 0.3979]]}}, "notes_on_the_results": {"notes": ["The relaxed crystal is itself among the listed phases, one from Alexandria.", "No lower state came from starting with parallel or opposed spins. The first, coarse run had moments, which died in the relaxation."]}, "run_times": {"relaxation_and_ground_state": ["The learned potential PET-OMat, first guess at the structure, which DFT may not use (7 atoms): 9 s on 4 vCPUs (AMD EPYC).", "r²SCAN single point, 8 runs (7 atoms): from 9 s (81 k-points, spin-polarised) to 25 s (338 k-points, spin-polarised, light settings) on 4 vCPUs (AMD EPYC), summing to 1.9 min.", "r²SCAN single point, 4 runs (14 atoms, spin-polarised, light settings): from 9 s (169 k-points) to 16 s (196 k-points) on 16 vCPUs (AMD EPYC), summing to 49 s.", "r²SCAN relaxation, 2 runs (7 atoms, 338 k-points, spin-polarised, 6 steps): 9 to 13 s each on 16 vCPUs (AMD EPYC).", "r²SCAN single point with band energies (7 atoms, 392 k-points, bands at 180 k-points): 19 s on 4 vCPUs (AMD EPYC).", "r²SCAN single point with density of states (7 atoms, 196 k-points, 1,568-point k-mesh for the density of states): 12 s on 4 vCPUs (AMD EPYC).", "r²SCAN+SOC single point with density of states (7 atoms, 196 k-points, 1,568-point k-mesh for the density of states): 15 s on 16 vCPUs (AMD EPYC).", "Together these used 33 vCPU-minutes."]}}